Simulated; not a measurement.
{"formula": "V2F7", "space_group": "C2/c", "property": "orbital make-up of the electronic states", "method": {"name": "r²SCAN+U (U = 1 eV on V), with Löwdin's projections of the states", "program": "our DFT code", "known_error": "In our tests on eleven compounds of Cr to Ni, VASP's U, which acts on other orbitals than our DFT code's, gave the d states 1 to 9 points more of the valence edge, in one made the lowest empty state another band's, and moved the d states' centre up by up to 0.4 eV and the anion's p down by up to 0.6 in the five where those were compared, while another choice of orbitals often changes a share by 10 to 60% of itself."}, "notes": ["Our DFT code projects the states on free atoms' orbitals, made orthogonal by Löwdin's method, and our own script averages over energy, so counts and shares are approximate.", "A shell's centre is the mean energy of the middle 80% of its filled states, over all its element's atoms, and its marks are the means around their 10% and 90% points. Its count includes its share of the bonds, so a formally empty shell has one too.", "What a shell has below the lowest energy that is counted, as in the 2s bands of N, O and F, is left out, so its count can be short.", "Energies are from the valence-band top, and states are counted down to −12 eV. A shell may have gaps between its marks, so its centre is a mean and needn't be a level. Weight in a distant band can pull a mark far out, and the centre too.", "The U lowers the filled states of the shell that it acts on and raises the empty ones, so these figures depend on its size.", "The shares of the highest filled and the lowest empty state are means over any states that are degenerate with them. Those within 0.3 eV can differ, since a flatter band nearby can outweigh that state.", "The rest of the states lies in shells that aren't named, such as most elements' outer s, or in no orbital, as between the atoms. Most metals' empty p shells aren't projected on, so their neighbours' counts and shares take in part of that weight.", "The remaining notes are on the crystal's structure and ground state.", "In our tests on five chlorides and bromides, the gap in r²SCAN with a U was up to 1.5 eV too narrow. We have tested no fluoride, whose gap may be several eV too narrow.", "r²SCAN+U can choose the wrong magnetic order, or give one to a crystal that really has none.", "With a U, an order of the d orbitals can distort a crystal far more than it really does."], "caution": "The crystal's structure or ground state is in some doubt; see the notes after the results.", "structure": {"cell": {"a": 12.975, "b": 6.544, "c": 7.307, "beta": 123.98}, "sites": [["V", "4a", 0, 0, 0], ["V", "4c", 0.25, 0.25, 0], ["F", "4e", 0, 0.0992, 0.25], ["F", "8f", 0.1229, 0.2018, 0.0545], ["F", "8f", 0.1312, 0.1923, 0.6933], ["F", "8f", 0.2098, 0.4932, 0.4532]], "relaxed_in": "r²SCAN+U (U = 1 eV on V)", "starting_structure": "a calculated one from the Materials Project"}, "values": {"filled_shells": {"V 3d": {"electrons_per_atom": 2.8, "centre_eV": -3.31, "lower_mark_eV": -6.4, "upper_mark_eV": 0.0}, "F 2p": {"electrons_per_atom": 5.5, "centre_eV": -4.58, "lower_mark_eV": -6.2, "upper_mark_eV": -3.3}}, "shares_within_0.3_eV_of_the_valence_band_top_percent": {"V 3d": 81, "F 2p": 18, "the rest": 1}, "shares_within_0.3_eV_of_the_conduction_band_bottom_percent": {"V 3d": 77, "F 2p": 21, "the rest": 2}, "shares_of_the_highest_filled_state_percent": {"V 3d": 79, "F 2p": 19, "the rest": 2}, "shares_of_the_lowest_empty_state_percent": {"V 3d": 78, "F 2p": 20, "the rest": 2}}, "ground_state": {"method": "r²SCAN+U", "program": "our DFT code", "energy_above_hull_meV_per_atom": 7, "magnetic_order": "antiferromagnetic"}, "notes_on_the_results": {"notes": ["The remaining notes are on the crystal's structure and ground state.", "The crystal's relaxation began in space group Imma with 18 atoms in the primitive cell, and didn't keep that symmetry.", "The electrons with a U may settle in several states, and this is the lowest that a search found in this cell."]}, "run_times": {"this_property": ["Our DFT code, r²SCAN+U single point with density of states (18 atoms, 5×5×5 k-mesh, 12×12×12 k-mesh for the density of states, spin-polarised): 3.2 min on 16 vCPUs (AMD EPYC)."]}}